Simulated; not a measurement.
{"formula": "HgZnS2", "space_group": "P-4m2", "property": "large polarons", "method": {"name": "r²SCAN, by Fröhlich's model and Feynman's solution of it, from the band masses, the Born charges and the vibrations at Γ", "program": "dft", "known_error": "In our tests on six simple semiconductors and halides, the electrons' coupling lay within 20% of the value that follows from measurements in five (listed by Devreese, arXiv:cond-mat/0004497) and was half of it in CuCl (whose measured phonon we took from memory), and holes, edges of d or f bands and compounds of Pb, Bi or Po weren't tested."}, "notes": ["Spin–orbit coupling is left out. Where an edge is made of the levels of Hg, other than s levels, it can change that carrier's mass severalfold, and the other values change with the mass.", "Masses are in electron masses, at the polar phonons' energy from each band edge, and α is the Fröhlich coupling. The model leaves out short-range forces, which can trap a carrier whatever its α."], "caution": "Some of these results are doubtful; see the notes after them.", "structure": {"cell": {"a": 3.963, "c": 5.744}, "sites": [["Hg", "1a", 0, 0, 0], ["Zn", "1c", 0.5, 0.5, 0.5], ["S", "2g", 0, 0.5, 0.28]], "relaxed_in": "r²SCAN", "starting_structure": "a calculated one from the Open Quantum Materials Database"}, "values": {"electron_frohlich_coupling": null, "electron_polaron_binding_meV": null, "electron_polaron_mass_m_e": null, "hole_frohlich_coupling": null, "hole_polaron_binding_meV": null, "hole_polaron_mass_m_e": null, "mean_longitudinal_polar_phonon_meV": null}, "ground_state": {"method": "r²SCAN", "program": "dft", "energy_above_hull_meV_per_atom": 34, "magnetic_order": "none"}, "notes_on_the_results": {"notes": ["A polar vibration is so soft that the coupling depends on small errors in the forces. The lowest polar one lies at 40 cm⁻¹, and its kinetic energy is 47% Zn, 34% Hg and 19% S. Adding (2.5 meV)² to the square of each vibration's energy changes the coupling by more than our limit of 8%.", "ε∞ is 7.10 and ε₀ is 15.5, and 1/ε∞ − 1/ε₀, as a mean over directions, is 0.0758. The longitudinal polar modes that screen most lie between 6 and 38 meV. One mean stands for them only roughly. Of all this, only ε∞ counts as a value.", "Electrons, at Γ: the conductivity mass is 0.11, and α uses ⟨√m⟩² = 0.11. Summed over the polar modes, α is 0.66, and with a mean phonon of 23 meV the length √(ħ/2mω) is 38.4 Å. The polaron is bound by 15.3 meV, and its mass is 0.13. None of these numbers for the electrons counts as a value, since they rest on that soft vibration.", "Holes, at Γ: the conductivity mass is 0.60, and α uses ⟨√m⟩² = 0.52, over 2 bands. Summed over the polar modes, α is 1.42, and with a mean phonon of 23 meV the length √(ħ/2mω) is 17.9 Å. The polaron is bound by 33.3 meV, and its mass is 0.81. With the band's anisotropy, the coupling is taken to add to the polaron's mass as α = 1.58 would in a round band. By direction and band, the masses run from about 0.10 to 2.3 or more, so one mass stands for them only roughly. None of these numbers for the holes counts as a value, since they rest on that soft vibration.", "With so narrow a calculated gap, ε∞ and a light band's mass can be far off, and the polarons' values with them.", "The remaining notes are on the crystal's structure and ground state.", "Learned potentials relaxed some other structures of this formula and put them higher, and DFT didn't calculate them, so one may still be lower.", "Without spin–orbit coupling, a narrow gap in r²SCAN of a compound of Sb, Te, Hg or Tl can be too wide as well as too narrow."]}, "run_times": {"this_property": ["r²SCAN DFPT Γ-point phonons, permittivity and Born charges with their ground state (4 atoms, 256 k-points, 864-point k-mesh for the density and further k-points of its own for the field's response): 69 s on 4 vCPUs (AMD EPYC).", "r²SCAN single point with band energies (4 atoms, 256 k-points, bands at 49 k-points): 7 s on 4 vCPUs (AMD EPYC).", "Together these used 5.1 vCPU-minutes."]}}